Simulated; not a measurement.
{"subject": "Diffusion of Cu in place of Co, with one Co vacancy, along the coincidence interface of Si-terminated CoSi2(111) with Si-terminated 3C-SiC(111)", "series": ["Vacancies, alone or with a guest, diffusing along the coincidence interface of Si-terminated CoSi2(111) with Si-terminated 3C-SiC(111), in which the moving element changes", "Diffusion of Cu in place of Co, with one Co vacancy, along interfaces of CoSi2 (fluorite), in which the liner or cap changes"], "method": "Plane-wave PAW r²SCAN, at a cutoff of 510 eV, with no spin–orbit coupling, zero-point energy, tunnelling or entropy. The periodic cell has 212 sites and one defect, 11.3 Å from its images. Its size is fixed, as are the atoms at its second interface, 12.5 Å away through the CoSi2 and 10.1 Å on the other side. The perfect crystal's cell has 96 sites, and meshes that are about as dense. A learned potential proposed the defect's forms and the hops between them, some of several atoms at once, from 4.5 Å into the CoSi2, where heights are negative, to 1.0 Å beyond the interface. The guest wasn't tried on the sites of the SiC or inside that, where it may lie lower. An optimiser of ours then relaxed on r²SCAN's forces the forms that might be lowest, and the forms and saddles of the lowest routes, aiming at 0.03 eV/Å, on 4 k-points and with a Gaussian smearing of 0.25 eV. Those runs had no spin. It passed by those of the host's hops that the potential, corrected by the case's DFT results, put about 0.3 eV or more under their route's top. For some lesser hop it found only a path that stays under the route's top, and no saddle. Hops in which atoms pass from site to site in a ring round the cell, or that take an antisite about half its width from the rest of the defect, were left out. Each relaxed hop was traced from end to end, in steps that move no atom by more than about 1 Å, so a short one may have no points but its ends and its top. No frequencies were calculated. Each energy is a single point on 25 k-points, with a search for lower electronic states, extrapolated from a smearing of 0.15 eV. There the program solves a few k-points and interpolates to the rest, and the search's trials take a coarser mesh. The other methods are such single points on r²SCAN's deciding structures, on 25 k-points, scaled to their own volume of CoSi2: PBEsol (390 eV, lengths × 0.9993) and RPBE (390 eV, lengths × 1.0144). Lengths, charges and moments are r²SCAN's. A route is a chain of hops that carries Cu on without end, at least partly along the named direction, and its migration barrier is its highest point over that defect's lowest form. A guest and its vacancy or extra atom travel together, within about half the cell's width, so routes on which they part are left out. Of the host's atoms only Co was sent from site to site, so forms and routes with antisites weren't sought, though any that turned up count. They could raise or lower the barrier. Each migration barrier counts from the lowest state in its own cell, so where the interface binds the mover it can have a higher one than the crystal and still carry more.", "known_errors": "In random cases without a gap, a second search, twice as hard and on another potential, changed the easiest direction's value by 0.03 eV on average (2% of the mean value), and by over 0.1 eV in 4 of 32, and the other direction's by 0.02 eV on average (1% of the mean value), and by over 0.1 eV in 3 of 32. In tests, mostly of metals' grain boundaries, a new search in a cell of about twice the area changed the easiest direction's value by 0.15 eV on average (8% of the mean value), and by over 0.1 eV in 7 of 12, and the other direction's by 0.13 eV on average (6% of the mean value), and by over 0.1 eV in 3 of 11. One ordered boundary or interface at 0 K isn't a real one, which is more disordered and has many routes. ", "lab_check": "This sort missed its lab check, of activation energies along wires' interfaces. Differences between liners or caps were off by 0.39 eV, or 128% of their measured size. Real liners and caps are often amorphous, and ours are crystals.", "clean_interface": {"method": "r²SCAN", "surface_cells_of_wire_and_partner": [9, 13], "angle_between_their_shortest_lattice_vectors_deg": 13.9, "wire_strain_percent": 0, "partner_principal_strains_percent": [1.5, 1.5], "wire_thickness_A": 12.5, "partner_thickness_A": 10.2, "wire_atoms_in_a_full_layer": 27, "wire_atoms_added_at_the_interface": 0, "wires_outer_layers": [{"atoms": 27, "spacing_from_the_partners_first_layer_A": 2.81}], "pairs_across_the_interface": {"Co-C": {"shortest_A": 3.48}, "Co-Si": {"shortest_A": 2.53, "within_2.84_A": {"pairs_per_nm2": 5.4, "mean_A": 2.58}}, "Si-C": {"shortest_A": 2.94}, "Si-Si": {"shortest_A": 2.36, "within_2.66_A": {"pairs_per_nm2": 8.2, "mean_A": 2.46}}}, "a_layer_of_the_wire": "It has 3 planes, over which its values are means. The outermost plane is 2.18 Å from the partner's first layer.", "work_of_separation_J_m2": 2.98, "work_of_parting_one_layer_within_the_wire_J_m2": 3.09, "found_by": "learned potentials' searches over translations and the number of the wire's formula units, with the lowest forms relaxed in r²SCAN. The orientation and termination were chosen, and the interface was kept sharp."}, "doubts": ["Some of these results are doubtful; see the notes after them."], "in_the_perfect_crystal": [{"defect": "Cu in place of Co, with one Co vacancy", "searched": {"PET-MAD": {"starts": 108, "forms": 39, "paths": 265}, "r²SCAN": {"forms": 9, "paths": 7, "further_tops_looked_at": 4}}, "forms": [{"form": "A", "Cu": {"neighbours_A": {"Si": [2.36, 2.36, 2.37, 2.37, 2.38, 2.38, 2.38, 2.38]}, "next_atom_beyond_those_A": 3.75, "Voronoi_volume_A3": 11.6, "from_the_nearest_Co_site_A": 0.0, "Bader_charge_e": -0.87}, "emptiest_Co_site_before_it_was_emptied": {"neighbours_A": {"Si": [2.3, 2.3, 2.3, 2.3, 2.3, 2.3, 2.3, 2.3]}, "next_atom_beyond_those_A": 3.76, "Voronoi_volume_A3": 10.6}, "nearest_atom_to_that_site_now_A": 2.26, "Cu_to_that_A": 6.51, "over_the_lowest_form_eV": {"r²SCAN": 0.0}}, {"form": "B", "Cu": {"neighbours_A": {"Si": [2.37, 2.37, 2.37, 2.38, 2.38, 2.38, 2.38, 2.38]}, "next_atom_beyond_those_A": 3.71, "Voronoi_volume_A3": 11.7, "from_the_nearest_Co_site_A": 0.0, "Bader_charge_e": -0.78}, "emptiest_Co_site_before_it_was_emptied": {"neighbours_A": {"Si": [2.3, 2.3, 2.3, 2.3, 2.3, 2.3, 2.3, 2.3]}, "next_atom_beyond_those_A": 3.76, "Voronoi_volume_A3": 10.6}, "nearest_atom_to_that_site_now_A": 2.17, "Cu_to_that_A": 3.75, "over_the_lowest_form_eV": {"r²SCAN": 0.05}}, {"form": "C", "Cu": {"neighbours_A": {"Si": [2.38, 2.38, 2.45, 2.45, 2.46, 2.46, 2.46, 2.46], "Co": [2.5, 2.5, 2.56, 2.56]}, "next_atom_beyond_those_A": 4.37, "Voronoi_volume_A3": 10.8, "from_the_nearest_Co_site_A": 2.65, "Bader_charge_e": -0.01}, "emptiest_Co_site_before_it_was_emptied": {"neighbours_A": {"Si": [2.3, 2.3, 2.3, 2.3, 2.3, 2.3, 2.3, 2.3]}, "next_atom_beyond_those_A": 3.76, "Voronoi_volume_A3": 10.6}, "nearest_atom_to_that_site_now_A": 2.26, "Cu_to_that_A": 2.65, "over_the_lowest_form_eV": {"r²SCAN": 1.72}}, {"form": "D", "Cu": {"neighbours_A": {"Si": [2.31, 2.34, 2.35, 2.35, 2.36, 2.39, 2.39], "Co": [2.4]}, "next_atom_beyond_those_A": 3.67, "Voronoi_volume_A3": 11.4, "from_the_nearest_Co_site_A": 0.04, "Bader_charge_e": -0.75, "moment_muB": 0.0}, "antisites": ["Co on Si, 2.3 Å from the empty site", "Si on Co, 3.8 Å from the empty site"], "element_of_the_empty_site": "Co", "emptiest_Co_site_before_it_was_emptied": {"neighbours_A": {"Si": [2.3, 2.3, 2.3, 2.3, 2.3, 2.3, 2.3, 2.3]}, "next_atom_beyond_those_A": 3.76, "Voronoi_volume_A3": 10.6}, "nearest_atom_to_that_site_now_A": 0.09, "Cu_to_that_A": 3.8, "host_atoms_well_off_their_sites": 2, "over_the_lowest_form_eV": {"r²SCAN": 2.29}}], "main_hops": [{"hop": 1, "between_forms": ["B", "C"], "atoms_that_move_A": [["Cu", 2.65]], "Cu_at_the_top": {"neighbours_A": {"Si": [2.19, 2.19, 2.22, 2.22]}, "next_atom_beyond_those_A": 2.68, "Voronoi_volume_A3": 13.6, "Bader_charge_e": -0.44}, "top_over_its_two_ends_eV": {"r²SCAN": [2.12, 0.44]}, "top_over_the_lowest_form_eV": {"r²SCAN": 2.17}}, {"hop": 2, "between_forms": ["D", "D"], "atoms_that_move_A": [["Si", 1.87], ["Si", 1.87]], "Si_at_the_top": {"neighbours_A": {"Co": [2.17], "Si": [2.33, 2.33, 2.51, 2.55, 2.6, 2.72]}, "next_atom_beyond_those_A": 3.04, "Voronoi_volume_A3": 14.0, "Bader_charge_e": -0.02}, "top_over_its_two_ends_eV": {"r²SCAN": [0.39, 0.39]}, "top_over_the_lowest_form_eV": {"r²SCAN": 2.68}}], "lowest_route_in_any_direction": {"hops_in_a_repeat": 11, "repeat_A": 3.76, "highest_hop": 2, "migration_barrier_eV": {"r²SCAN": 2.68, "PBEsol": 2.51, "RPBE": 2.15}}}], "at_the_interface": [{"defect": "Cu in place of Co, with one Co vacancy", "searched": {"PET-MAD": {"starts": 368, "forms": 243, "paths": 315}, "r²SCAN": {"forms": 40, "paths": 25, "further_tops_looked_at": 24}}, "forms": [{"form": "A", "Cu": {"height_A": -1.38, "neighbours_A": {"Si": [2.36, 2.36, 2.37, 2.38, 2.45, 2.63, 2.68, 2.75]}, "next_atom_beyond_those_A": 3.32, "Voronoi_volume_A3": 13.7, "from_the_nearest_Co_site_A": 0.74, "Bader_charge_e": -0.39}, "emptiest_Co_site_before_it_was_emptied": {"height_A": -1.85, "neighbours_A": {"Si": [2.22, 2.24, 2.27, 2.27, 2.27, 2.29, 2.29]}, "next_atom_beyond_those_A": 3.37, "Voronoi_volume_A3": 11.5}, "nearest_atom_to_that_site_now_A": 2.04, "Cu_to_that_A": 4.35, "over_the_lowest_form_eV": {"r²SCAN": 0.0}}, {"form": "B", "Cu": {"height_A": -1.31, "neighbours_A": {"Si": [2.34, 2.36, 2.38, 2.38, 2.47, 2.57, 2.73, 2.81]}, "next_atom_beyond_those_A": 3.31, "Voronoi_volume_A3": 13.6, "from_the_nearest_Co_site_A": 0.82, "Bader_charge_e": -0.43}, "emptiest_Co_site_before_it_was_emptied": {"height_A": -1.43, "neighbours_A": {"Si": [2.19, 2.25, 2.27, 2.32, 2.37, 2.46, 2.46, 2.64]}, "next_atom_beyond_those_A": 3.51, "Voronoi_volume_A3": 11.7}, "nearest_atom_to_that_site_now_A": 1.73, "Cu_to_that_A": 3.14, "over_the_lowest_form_eV": {"r²SCAN": 0.79}}, {"form": "C", "Cu": {"height_A": -0.51, "neighbours_A": {"Si": [2.31, 2.33, 2.41, 2.48], "C": [2.33], "Co": [2.37, 2.44]}, "next_atom_beyond_those_A": 2.82, "Voronoi_volume_A3": 13.2, "from_the_nearest_Co_site_A": 2.04, "Bader_charge_e": -0.17}, "emptiest_Co_site_before_it_was_emptied": {"height_A": -1.85, "neighbours_A": {"Si": [2.22, 2.24, 2.27, 2.27, 2.27, 2.29, 2.29]}, "next_atom_beyond_those_A": 3.37, "Voronoi_volume_A3": 11.5}, "nearest_atom_to_that_site_now_A": 2.09, "Cu_to_that_A": 5.46, "host_atoms_well_off_their_sites": 1, "over_the_lowest_form_eV": {"r²SCAN": 1.17}}, {"form": "D", "Cu": {"height_A": -1.04, "neighbours_A": {"Si": [2.38, 2.42, 2.43, 2.58, 2.61, 2.73, 2.77], "Co": [2.6]}, "next_atom_beyond_those_A": 3.03, "Voronoi_volume_A3": 14.4, "from_the_nearest_Co_site_A": 0.62, "Bader_charge_e": -0.17}, "emptiest_Co_site_before_it_was_emptied": {"height_A": -1.85, "neighbours_A": {"Si": [2.22, 2.24, 2.27, 2.27, 2.27, 2.29, 2.29]}, "next_atom_beyond_those_A": 3.37, "Voronoi_volume_A3": 11.5}, "nearest_atom_to_that_site_now_A": 2.0, "Cu_to_that_A": 6.09, "host_atoms_well_off_their_sites": 2, "over_the_lowest_form_eV": {"r²SCAN": 1.24}}, {"form": "E", "Cu": {"height_A": -1.23, "neighbours_A": {"Si": [2.26, 2.37, 2.44, 2.46, 2.59, 2.64], "Co": [2.39]}, "next_atom_beyond_those_A": 2.92, "Voronoi_volume_A3": 13.6, "from_the_nearest_Co_site_A": 1.06, "Bader_charge_e": -0.35}, "emptiest_Co_site_before_it_was_emptied": {"height_A": -1.53, "neighbours_A": {"Si": [2.18, 2.19, 2.3, 2.32, 2.33, 2.41, 2.42, 2.53]}, "next_atom_beyond_those_A": 3.48, "Voronoi_volume_A3": 11.2}, "nearest_atom_to_that_site_now_A": 1.73, "Cu_to_that_A": 4.27, "host_atoms_well_off_their_sites": 2, "over_the_lowest_form_eV": {"r²SCAN": 2.58}}], "main_hops": [{"hop": 1, "between_forms": ["D", "C"], "atoms_that_move_A": [["Co", 2.59], ["Cu", 1.5]], "Cu_at_the_top": {"height_A": -0.47, "neighbours_A": {"Si": [2.27, 2.31, 2.4, 2.46], "C": [2.29], "Co": [2.38, 2.53]}, "next_atom_beyond_those_A": 2.88, "Voronoi_volume_A3": 13.3, "Bader_charge_e": -0.15}, "top_over_its_two_ends_eV": {"r²SCAN": [1.65, 1.72]}, "top_over_the_lowest_form_eV": {"r²SCAN": 2.89}}, {"hop": 2, "between_forms": ["E", "B"], "atoms_that_move_A": [["Co", 2.31]], "Co_at_the_top": {"height_A": -0.56, "neighbours_A": {"Si": [2.15, 2.2, 2.36, 2.38, 2.42, 2.59], "C": [2.35]}, "next_atom_beyond_those_A": 2.96, "Voronoi_volume_A3": 13.0, "Bader_charge_e": -0.38, "moment_muB": 0.99}, "top_over_its_two_ends_eV": {"r²SCAN": [0.68, 2.47]}, "top_over_the_lowest_form_eV": {"r²SCAN": 3.26}}], "lowest_route_along_[-101]": {"hops_in_a_repeat": 49, "repeat_A": {"[-101]": 5.64, "[1-21]": 9.77}, "highest_hop": 2, "migration_barrier_eV": {"r²SCAN": 3.26, "PBEsol": 3.08, "RPBE": 2.99}}, "lowest_route_along_[1-21]": {"hops_in_a_repeat": 49, "repeat_A": {"[-101]": 5.64, "[1-21]": 9.77}, "highest_hop": 2, "migration_barrier_eV": {"r²SCAN": 3.26, "PBEsol": 3.08, "RPBE": 2.99}}}], "result": {"in the perfect crystal": {"migration_barrier_eV": {"r²SCAN": 2.68, "PBEsol": 2.51, "RPBE": 2.15}}, "along [-101]": {"migration_barrier_eV": {"r²SCAN": 3.26, "PBEsol": 3.08, "RPBE": 2.99}}, "along [1-21]": {"migration_barrier_eV": {"r²SCAN": 3.26, "PBEsol": 3.08, "RPBE": 2.99}}, "segregation_energy_eV_negative_if_bound": {"r²SCAN": -1.18, "PBEsol": -1.13, "RPBE": -1.23}, "easiest_top_over_the_lowest_state_in_the_perfect_crystal_eV": {"r²SCAN": 2.07, "PBEsol": 1.94, "RPBE": 1.76}, "easiest_direction_less_the_perfect_crystal_eV": {"r²SCAN": 0.57, "PBEsol": 0.57, "RPBE": 0.84}, "agreement": "The methods agree on the sign. In r²SCAN, PBEsol and RPBE the migration barrier is higher along the interface. They span 0.27 eV, or 32% of the largest.", "with_the_segregation_energy_counted": {"about": "That difference plus the segregation energy is the change in the activation energy of the flux that this defect carries, while it's dilute and in equilibrium with the perfect crystal. A strongly bound one soon fills its sites, and then gains less. Another defect may carry more.", "easiest_direction_less_the_perfect_crystal_eV": {"r²SCAN": -0.61, "PBEsol": -0.57, "RPBE": -0.39}, "agreement": "The methods agree on the sign. In r²SCAN, PBEsol and RPBE that flux has a lower activation energy along the interface. They span 0.22 eV, or 36% of the largest."}, "log10_rates": {"about": "The common logarithm of (kT/h) exp(−E/kT), per second, with that migration barrier as E. The prefactor is assumed, and entropies and correlation are left out, so it may be off by a few powers of ten. It's for a defect that is already there.", "at_100_C": {"easiest direction": {"r²SCAN": -31.1, "PBEsol": -28.7, "RPBE": -27.5, "spread": 3.6}, "perfect crystal": {"r²SCAN": -23.3, "PBEsol": -21.0, "RPBE": -16.1, "spread": 7.2}}, "at_400_C": {"easiest direction": {"r²SCAN": -11.3, "PBEsol": -9.9, "RPBE": -9.2, "spread": 2.1}, "perfect crystal": {"r²SCAN": -6.9, "PBEsol": -5.6, "RPBE": -2.9, "spread": 4.0}}}}, "structures": {"of": "Cu in place of Co, with one Co vacancy, at the interface, relaxed in r²SCAN", "cell_A": [[11.2757, 0.0, 0.0], [-5.6379, 9.765, 0.0], [0.0, 0.0, 22.6216]], "interface_at_z_A": 11.31, "symbols": "Si Si Si Si Si Si Si Si Si Si Si Si Si Si Si Si Si Si Si Si Si Si Si Si Si Si Si Si Si Si Si C C C C C C C C C C C C C Co Co Co Co Co Co Co Co Co Si Si Si Si Si Si Si Si Si Si Si Si Si Si Si Si Si Si Si Si Si Si Si Si Si Si Si Si Si Si Si Si Si Si Si Si Si Si Si Si Si Si Si Si Si Si Si Si Si Si Si Si Si Si Si Si Si Si Si Si Si Si Si Si Si Si Si C C C C C C C C C C C C C Si Si Si Si Si Si Si Si Si Si Si Si Si C C C C C C C C C C C C C Si Si Si Si Si Si Si Si Si Si Si Si Si C C C C C C C C C C C C C Co Co Co Co Co Co Co Co Co Co Co Co Co Co Co Co Co Co Co Co Co Co Co Co Co Cu", "lowest_form_A": [[0.0, 0.0, 22.28], [-1.45, 3.33, 22.35], [-3.43, 6.1, 22.3], [-2.02, 9.36, 22.35], [2.08, 3.74, 22.3], [0.0, 6.51, 22.53], [1.36, 9.69, 22.3], [5.64, 3.26, 22.18], [3.49, 6.84, 22.35], [9.61, 1.35, 1.14], [7.44, 4.28, 1.16], [5.31, 7.64, 1.14], [2.0, 0.78, 1.14], [0.26, 4.25, 1.18], [-2.08, 7.42, 1.18], [5.62, 1.18, 1.16], [3.86, 4.31, 1.16], [1.83, 7.86, 1.18], [9.04, 2.17, 20.0], [0.0, 0.0, 19.83], [0.77, 2.98, 19.95], [-3.44, 7.62, 19.95], [3.0, 0.85, 20.0], [3.9, 3.78, 19.94], [-1.33, 5.28, 19.96], [-0.4, 8.28, 19.96], [6.06, 1.49, 19.94], [6.96, 4.5, 19.94], [1.74, 5.97, 19.96], [2.68, 8.94, 19.95], [4.88, 6.74, 20.0], [-0.99, 3.49, 20.52], [1.18, 1.27, 20.56], [2.13, 4.2, 20.49], [-2.11, 8.88, 20.52], [4.35, 2.07, 20.63], [5.26, 4.96, 20.63], [0.0, 6.51, 20.6], [0.94, 9.51, 20.49], [7.31, 2.73, 20.63], [-3.06, 5.83, 20.49], [3.12, 7.15, 20.52], [9.59, 0.39, 20.56], [6.15, 8.11, 20.56], [3.52, 9.18, 0.22], [7.62, 2.18, 0.18], [5.58, 5.51, 0.18], [-4.07, 8.22, 0.22], [0.56, 2.13, 0.22], [-1.73, 5.23, 0.85], [-0.24, 8.65, 0.85], [3.72, 2.08, 0.18], [1.98, 5.65, 0.85], [-3.9, 8.51, 2.62], [0.12, 2.1, 2.62], [-2.04, 5.35, 2.99], [-0.04, 8.61, 3.01], [3.71, 2.1, 2.6], [1.8, 5.3, 2.99], [3.67, 8.78, 2.63], [7.5, 2.13, 2.6], [5.57, 5.41, 2.59], [-0.06, -0.06, 4.24], [9.27, 3.21, 4.31], [7.35, 6.45, 4.26], [3.71, -0.06, 4.3], [1.84, 3.1, 4.26], [-0.07, 6.43, 4.32], [7.51, -0.01, 4.24], [5.53, 3.16, 4.33], [3.71, 6.42, 4.31], [-1.99, 7.48, 5.8], [1.78, 0.96, 5.74], [-0.09, 4.24, 5.79], [1.8, 7.52, 5.78], [5.52, 1.0, 5.77], [3.64, 4.27, 5.74], [5.53, 7.53, 5.73], [9.32, 1.01, 5.74], [7.39, 4.21, 5.77], [-3.9, 8.54, 7.3], [-0.1, 2.06, 7.33], [-1.93, 5.32, 7.38], [-0.11, 8.57, 7.37], [3.6, 2.0, 7.33], [1.79, 5.34, 7.34], [3.61, 8.63, 7.37], [7.42, 2.08, 7.24], [5.53, 5.34, 7.2], [-0.08, 6.39, 8.85], [-2.1, 9.48, 8.82], [1.78, 3.22, 8.81], [3.65, 6.52, 8.84], [7.31, -0.05, 8.82], [5.4, 3.23, 8.9], [7.41, 6.21, 8.83], [-0.2, -0.16, 8.83], [-1.95, 3.16, 8.84], [-2.06, 7.38, 10.23], [1.39, 0.54, 10.5], [0.07, 4.17, 10.29], [1.7, 7.56, 10.2], [5.52, 0.99, 10.21], [3.7, 4.19, 10.18], [5.35, 7.33, 10.2], [9.2, 1.19, 10.24], [7.39, 4.29, 10.17], [-3.39, 7.6, 12.4], [-1.34, 5.28, 12.28], [-0.35, 8.32, 12.25], [0.83, 3.08, 12.47], [1.78, 6.0, 12.31], [2.77, 8.98, 12.31], [3.05, 0.88, 12.45], [3.94, 3.82, 12.48], [4.89, 6.81, 12.45], [0.14, 0.08, 12.52], [6.1, 1.51, 12.46], [6.99, 4.53, 12.46], [9.14, 2.2, 12.46], [-2.09, 8.86, 12.99], [0.02, 6.53, 12.92], [0.98, 9.52, 12.98], [2.19, 4.29, 13.05], [3.12, 7.24, 13.0], [9.64, 0.48, 13.08], [4.38, 2.07, 13.08], [5.27, 5.05, 13.07], [6.17, 8.07, 13.09], [1.35, 1.38, 13.16], [7.41, 2.75, 13.06], [-3.02, 5.81, 13.04], [-0.91, 3.53, 13.05], [-3.0, 5.79, 14.93], [-0.87, 3.53, 14.94], [0.02, 6.53, 14.85], [1.34, 1.32, 15.0], [2.19, 4.3, 14.95], [3.08, 7.27, 14.9], [-2.11, 8.82, 14.9], [4.37, 2.04, 14.97], [5.25, 5.04, 14.96], [6.14, 8.05, 14.96], [0.93, 9.52, 14.89], [7.41, 2.76, 14.95], [9.59, 0.5, 14.96], [-1.69, 7.05, 15.51], [0.44, 4.79, 15.53], [1.34, 7.76, 15.51], [2.64, 2.56, 15.6], [3.51, 5.54, 15.56], [4.38, 8.51, 15.54], [4.82, 0.28, 15.54], [5.68, 3.28, 15.57], [6.56, 6.29, 15.57], [-3.84, 9.32, 15.55], [7.84, 1.0, 15.55], [8.69, 4.03, 15.57], [-0.42, 1.79, 15.56], [8.69, 4.01, 17.46], [-0.44, 1.77, 17.44], [0.44, 4.78, 17.43], [-3.86, 9.3, 17.43], [2.61, 2.55, 17.47], [3.5, 5.54, 17.46], [-1.7, 7.04, 17.42], [4.78, 0.27, 17.45], [5.66, 3.27, 17.45], [6.56, 6.28, 17.46], [1.32, 7.76, 17.42], [7.82, 0.98, 17.44], [4.37, 8.5, 17.43], [-1.29, 5.28, 18.06], [0.84, 3.03, 18.05], [1.75, 6.01, 18.06], [3.04, 0.81, 18.08], [3.93, 3.79, 18.07], [4.84, 6.77, 18.09], [-0.4, 8.27, 18.06], [6.08, 1.51, 18.06], [6.97, 4.51, 18.07], [-3.42, 7.56, 18.05], [2.64, 8.98, 18.04], [9.09, 2.23, 18.08], [0.02, 0.01, 17.98], [5.46, 7.55, 3.4], [9.41, 1.14, 3.4], [7.35, 4.26, 3.46], [-1.98, 7.54, 3.49], [1.89, 0.92, 3.4], [-0.11, 4.24, 3.46], [1.87, 7.52, 3.44], [5.61, 1.06, 3.43], [3.72, 4.25, 3.43], [-3.87, 6.36, 6.56], [-0.12, -0.1, 6.56], [-1.97, 3.18, 6.57], [-0.08, 6.42, 6.58], [-1.99, 9.64, 6.58], [1.8, 3.16, 6.55], [3.68, 6.43, 6.6], [1.76, 9.69, 6.53], [5.46, 3.15, 6.66], [-1.81, 5.24, 9.82], [-3.96, 8.31, 9.59], [-0.03, 2.04, 9.62], [1.86, 5.42, 9.72], [-0.22, 8.55, 9.8], [3.49, 8.75, 9.8], [7.29, 2.15, 9.45], [3.31, 1.78, 9.93]], "top_of_the_easiest_route_A": [[0.0, 0.0, 22.28], [-1.45, 3.33, 22.35], [-3.43, 6.1, 22.3], [-2.02, 9.36, 22.35], [2.08, 3.74, 22.3], [0.0, 6.51, 22.53], [1.36, 9.69, 22.3], [5.64, 3.26, 22.18], [3.49, 6.84, 22.35], [9.61, 1.35, 1.14], [7.44, 4.28, 1.16], [5.31, 7.64, 1.14], [2.0, 0.78, 1.14], [0.26, 4.25, 1.18], [-2.08, 7.42, 1.18], [5.62, 1.18, 1.16], [3.86, 4.31, 1.16], [1.83, 7.86, 1.18], [9.04, 2.17, 20.0], [0.0, 0.0, 19.83], [0.77, 2.98, 19.95], [-3.44, 7.62, 19.95], [3.0, 0.85, 20.0], [3.9, 3.78, 19.94], [-1.33, 5.28, 19.96], [-0.4, 8.28, 19.96], [6.06, 1.49, 19.94], [6.96, 4.5, 19.94], [1.74, 5.97, 19.96], [2.68, 8.94, 19.95], [4.88, 6.74, 20.0], [-0.99, 3.49, 20.52], [1.18, 1.27, 20.56], [2.13, 4.2, 20.49], [-2.11, 8.88, 20.52], [4.35, 2.07, 20.63], [5.26, 4.96, 20.63], [0.0, 6.51, 20.6], [0.94, 9.51, 20.49], [7.31, 2.73, 20.63], [-3.06, 5.83, 20.49], [3.12, 7.15, 20.52], [9.59, 0.39, 20.56], [6.15, 8.11, 20.56], [3.52, 9.18, 0.22], [7.62, 2.18, 0.18], [5.58, 5.51, 0.18], [-4.07, 8.22, 0.22], [0.56, 2.13, 0.22], [-1.73, 5.23, 0.85], [-0.24, 8.65, 0.85], [3.72, 2.08, 0.18], [1.98, 5.65, 0.85], [-3.9, 8.48, 2.63], [0.12, 2.06, 2.62], [-2.04, 5.26, 2.99], [-0.05, 8.5, 2.99], [3.7, 2.05, 2.6], [1.8, 5.22, 2.98], [3.66, 8.73, 2.63], [7.49, 2.08, 2.59], [5.56, 5.37, 2.61], [-0.07, -0.11, 4.25], [9.25, 3.14, 4.3], [7.34, 6.4, 4.24], [3.7, -0.14, 4.28], [1.83, 3.04, 4.29], [-0.08, 6.35, 4.31], [7.5, -0.09, 4.22], [5.53, 3.06, 4.27], [3.71, 6.34, 4.3], [-2.0, 7.4, 5.78], [1.78, 0.87, 5.75], [-0.12, 4.14, 5.77], [1.77, 7.44, 5.74], [5.52, 0.88, 5.72], [3.66, 4.16, 5.74], [5.5, 7.45, 5.74], [9.28, 0.92, 5.71], [7.36, 4.14, 5.76], [-3.91, 8.46, 7.31], [-0.14, 2.0, 7.25], [-2.01, 5.24, 7.32], [-0.11, 8.47, 7.35], [3.61, 1.9, 7.32], [1.77, 5.26, 7.19], [3.58, 8.51, 7.35], [7.38, 1.97, 7.24], [5.52, 5.23, 7.17], [-0.12, 6.27, 8.83], [-2.03, 9.36, 8.8], [1.69, 2.93, 8.93], [3.55, 6.39, 8.85], [7.3, -0.21, 8.82], [5.48, 2.99, 8.8], [7.38, 6.24, 8.8], [-0.26, -0.34, 8.81], [-2.07, 3.03, 8.79], [-2.08, 7.29, 10.23], [1.11, 0.72, 10.32], [-0.22, 3.81, 10.14], [1.71, 7.07, 10.24], [5.52, 0.84, 10.24], [3.76, 3.95, 10.18], [5.37, 7.28, 10.21], [9.3, 1.09, 10.24], [7.33, 4.2, 10.15], [-3.38, 7.64, 12.38], [-1.32, 5.31, 12.29], [-0.34, 8.34, 12.25], [0.88, 3.14, 12.48], [1.77, 6.15, 12.46], [2.8, 9.01, 12.3], [3.12, 0.92, 12.41], [4.0, 3.84, 12.49], [4.9, 6.84, 12.47], [0.15, 0.13, 12.48], [6.14, 1.52, 12.46], [7.01, 4.54, 12.46], [9.18, 2.21, 12.45], [-2.08, 8.9, 12.98], [-0.0, 6.57, 12.98], [1.0, 9.52, 12.98], [2.23, 4.36, 13.04], [3.15, 7.3, 13.06], [9.66, 0.51, 13.1], [4.42, 2.1, 13.1], [5.3, 5.08, 13.08], [6.19, 8.12, 13.07], [1.39, 1.41, 13.11], [7.45, 2.76, 13.05], [-3.0, 5.84, 13.03], [-0.87, 3.56, 13.04], [-2.99, 5.82, 14.93], [-0.85, 3.56, 14.93], [0.02, 6.56, 14.88], [1.36, 1.35, 14.98], [2.21, 4.34, 14.96], [3.1, 7.3, 14.94], [-2.1, 8.84, 14.89], [4.39, 2.07, 14.98], [5.27, 5.06, 14.97], [6.15, 8.08, 14.95], [0.94, 9.53, 14.89], [7.43, 2.77, 14.95], [9.61, 0.52, 14.96], [-1.7, 7.08, 15.53], [0.46, 4.81, 15.53], [1.35, 7.78, 15.52], [2.65, 2.59, 15.58], [3.53, 5.56, 15.57], [4.4, 8.54, 15.56], [4.84, 0.3, 15.54], [5.7, 3.3, 15.57], [6.57, 6.32, 15.57], [-3.83, 9.35, 15.54], [7.86, 1.01, 15.55], [8.71, 4.05, 15.56], [-0.4, 1.81, 15.55], [8.7, 4.02, 17.46], [-0.43, 1.78, 17.43], [0.44, 4.79, 17.43], [-3.85, 9.32, 17.42], [2.62, 2.57, 17.47], [3.51, 5.55, 17.47], [-1.7, 7.05, 17.43], [4.79, 0.28, 17.45], [5.68, 3.28, 17.45], [6.57, 6.3, 17.46], [1.33, 7.77, 17.43], [7.83, 0.99, 17.45], [4.38, 8.52, 17.43], [-1.28, 5.29, 18.06], [0.85, 3.04, 18.05], [1.75, 6.02, 18.06], [3.05, 0.82, 18.08], [3.94, 3.8, 18.07], [4.85, 6.78, 18.09], [-0.4, 8.28, 18.06], [6.09, 1.52, 18.06], [6.98, 4.52, 18.07], [-3.42, 7.58, 18.05], [2.65, 8.99, 18.05], [9.1, 2.24, 18.08], [0.03, 0.03, 17.98], [5.45, 7.51, 3.41], [9.4, 1.08, 3.39], [7.33, 4.2, 3.46], [-1.98, 7.45, 3.48], [1.88, 0.88, 3.42], [-0.1, 4.17, 3.48], [1.87, 7.43, 3.42], [5.6, 0.94, 3.38], [3.72, 4.18, 3.44], [-3.88, 6.32, 6.51], [-0.15, -0.15, 6.59], [-2.0, 3.08, 6.57], [-0.1, 6.31, 6.58], [-1.99, 9.54, 6.56], [1.78, 3.07, 6.66], [3.62, 6.34, 6.59], [1.75, 9.58, 6.52], [5.45, 3.01, 6.57], [-1.88, 5.15, 9.74], [-3.94, 8.36, 9.64], [1.71, 4.53, 10.75], [-0.16, 8.38, 9.8], [5.4, 5.19, 9.37], [3.44, 8.6, 9.84], [7.32, 1.97, 9.49], [3.29, 1.56, 10.03]]}, "notes_on_the_results": {"doubts": ["For Cu in place of Co, with one Co vacancy, at the interface: at its highest point in either direction the two sides have sheared by 0.4 Å, which one defect couldn't do to a wide interface, so that barrier may depend on the cell's width.", "For Cu in place of Co, with one Co vacancy, at the interface: the final single point at its highest point along [-101] is magnetic, which lowers it by 0.07 eV in r²SCAN, and it wasn't relaxed in that state.", "For Cu in place of Co, with one Co vacancy, at the interface: the final single point at its highest point along [1-21] is magnetic, which lowers it by 0.07 eV in r²SCAN, and it wasn't relaxed in that state.", "For Cu in place of Co, with one Co vacancy, in the perfect crystal: its route in any direction passes a form with an atom on another element's site, and such routes weren't sought systematically.", "At the interface a lone Co vacancy's lowest route passes through antisites in r²SCAN. Those weren't sought systematically beside the guest, so the guest's barrier may be too high, and its values don't compare with that vacancy's."]}, "run_times": ["search for forms and paths on the learned potential PET-MAD, 2 runs (95 to 211 atoms): 32 to 26,952 s each on 16 vCPUs (AMD EPYC, AMD EPYC 9755).", "r²SCAN relaxations of forms, paths and saddles in the DFT code, 22 runs (95 to 211 atoms): 13 to 244 s each on one H100.", "force constants on the learned potential PET-MAD, from which DFT's optimiser starts, 18 runs (95 to 211 atoms): 31 to 877 s each on 8 vCPUs (AMD EPYC, AMD EPYC 9755, Intel Xeon).", "search for forms and paths on the learned potential PET-MAD, 17 runs (95 to 211 atoms): 3 to 4,201 s each on 8 vCPUs (AMD EPYC, AMD EPYC 9755, Intel Xeon).", "r²SCAN single point, with a search for lower electronic states, in the DFT code, 7 runs (211 atoms): 40 to 72 s each on one H100.", "PBEsol stresses of the perfect crystal, for its lattice, in the DFT code (3 atoms): 6 s on 16 vCPUs (AMD EPYC).", "PBEsol single point, with a search for lower electronic states, in the DFT code, 2 runs (211 atoms): 25 to 27 s each on one H100.", "RPBE stresses of the perfect crystal, for its lattice, in the DFT code (3 atoms): 6 s on 16 vCPUs (AMD EPYC).", "RPBE single point, with a search for lower electronic states, in the DFT code, 2 runs (211 atoms): 27 to 28 s each on one H100.", "r²SCAN single point, with a search for lower electronic states, in the DFT code (212 atoms): 608 s on 16 vCPUs (AMD EPYC).", "PBEsol single point, with a search for lower electronic states, in the DFT code (212 atoms): 225 s on 16 vCPUs (AMD EPYC).", "RPBE single point, with a search for lower electronic states, in the DFT code (212 atoms): 487 s on 16 vCPUs (Intel Xeon).", "r²SCAN relaxations of forms, paths and saddles in the DFT code, 10 runs (95 atoms): 182 to 698 s each on 8 vCPUs (AMD EPYC, AMD EPYC 9755, Intel Xeon).", "r²SCAN single point, with a search for lower electronic states, in the DFT code, 7 runs (95 to 96 atoms): 340 to 1,248 s each on 8 vCPUs (AMD EPYC, AMD EPYC 9755, Intel Xeon).", "PBEsol single point, with a search for lower electronic states, in the DFT code, 4 runs (95 to 96 atoms): 147 to 540 s each on 8 vCPUs (AMD EPYC, AMD EPYC 9755, Intel Xeon).", "RPBE single point, with a search for lower electronic states, in the DFT code, 4 runs (95 to 96 atoms): 137 to 579 s each on 8 vCPUs (AMD EPYC, AMD EPYC 9755, Intel Xeon)."]}